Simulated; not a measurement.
{"formula": "Rh3BSb", "space_group": "P-1", "property": "electric field gradients and quadrupole couplings", "method": {"name": "r²SCAN", "program": "dft", "known_error": "In our tests on 74 crystals, 83 quadrupole couplings of various elements lay typically 10% from the measured ones, and within 25% four times in five, though small ones can be far off."}, "notes": ["The gradients are for atoms at rest. Vzz is the tensor's principal value of largest size. A coupling is the size of eQVzz/h, for the isotope's tabulated quadrupole moment Q (Stone, IAEA, INDC(NDS)-0833, 2021). A site's number counts its element's sites in the structure's order.", "Spin–orbit coupling is left out, which can move the gradients at and beside Sb. In our tests it moved some heavy elements' by next to nothing, and Bi's in Bi₂Se₃ by over half."], "caution": "Some of these results are doubtful; see the notes after them.", "structure": {"cell": {"a": 3.916, "b": 4.027, "c": 9.15, "alpha": 102.32, "beta": 95.94, "gamma": 90.45}, "sites": [["Rh", "2i", 0.1592, 0.4504, 0.1403], ["Rh", "2i", 0.2224, 0.0789, 0.3883], ["Rh", "2i", 0.3388, 0.0429, 0.8555], ["B", "2i", 0.1515, 0.8883, 0.0523], ["Sb", "2i", 0.2839, 0.4509, 0.6535]], "relaxed_in": "r²SCAN", "starting_structure": "a calculated one from the Alexandria database"}, "values": {"sites": {"Rh1": {"Vzz_1e21_V_per_m2": -1.81, "asymmetry": 0.43}, "Rh2": {"Vzz_1e21_V_per_m2": -3.95, "asymmetry": 0.19}, "Rh3": {"Vzz_1e21_V_per_m2": -2.94, "asymmetry": 0.59}, "B": {"Vzz_1e21_V_per_m2": 0.49, "asymmetry": 0.33, "isotope": "11B", "quadrupole_coupling_size_MHz": 0.481, "highest_NQR_line_MHz": 0.245}, "Sb": {"Vzz_1e21_V_per_m2": -13.6, "asymmetry": 0.2, "Vzz_axis": "towards a neighbouring Rh", "isotope": "121Sb", "quadrupole_coupling_size_MHz": 179, "highest_NQR_line_MHz": 53.1}}}, "ground_state": {"method": "r²SCAN", "program": "dft", "energy_above_hull_meV_per_atom": 4, "magnetic_order": "none"}, "notes_on_the_results": {"notes": ["By Löwdin's projections, Sb's p orbital along the axis of Vzz holds 1.10 electrons, and the two across it 1.03 each on average. These counts move charge from anions to cations, so they compare only between sites with like neighbours, and to about 0.03 electron. In our tests an imbalance of under 0.2 electron followed the gradient poorly.", "At Rh1, Rh2, Rh3 and B, a coarser mesh of k-points may change the gradient by up to a quarter, or by 0.04 × 10²¹ V/m² where it is small."]}, "run_times": {"this_property": ["r²SCAN single point with electric field gradients, 2 runs (10 atoms): 42 s (1,344 k-points) and 77 s (2,992 k-points) on 16 vCPUs (AMD EPYC).", "r²SCAN single point (10 atoms, 660 k-points): 30 s on 16 vCPUs (AMD EPYC).", "Together these used 40 vCPU-minutes."]}}